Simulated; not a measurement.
{"formula": "In4As3P", "space_group": "P-43m", "property": "point defect", "of": {"defect": "Mg on In's site"}, "method": {"name": "HSE06 supercell at one k-point, with the atoms relaxed from where r²SCAN+rVV10 left them after a search in PBEsol, and corrected for its size, with r²SCAN+rVV10's changes of energy in a larger supercell of 96 atoms", "program": "VASP 6.6.1, with our DFT code for the band gap and the permittivities, and pydefect 0.10.1 for the correction", "known_error": "Only two deep acceptors' levels were checked, which were 0.06 and 0.13 eV deeper than measured; those tests had no larger supercell and no relaxation in the hybrid."}, "notes": ["Charges from +1 to −1 were calculated, in a supercell of 48 atoms whose images lie 10.4 Å apart. There, at one mean-value k-point, away from Γ, VASP relaxed 13 defect structures with PBEsol, and then, with r²SCAN+rVV10, the best at each charge that the defect held. A relaxation stops, often at its first step in the second functional, once it is predicted to gain under 4 meV more in the first or 8 meV in the second, and that gain is counted. One that runs out of steps may have up to 50 meV left. The size correction (after Kumagai and Oba) uses a static permittivity of 13.9, from our DFT code's perturbation theory with r²SCAN. That functional gives this crystal a direct gap of only 0.37 eV, so the permittivity is a rough one, from a coarse k-mesh that avoids the points of high symmetry.", "Only the nearest neighbours are listed, so longer bonds may be left out.", "A shallow level's depth isn't the hybrid's own, since the model takes its mass and permittivity from the study in r²SCAN."], "caution": "Some of these results are doubtful; see the notes after them.", "values": {"host_band_gap_eV": 0.65, "stable_charges": [0, -1], "transition_levels": [{"charges": "0/-1", "above_valence_band_eV": 0.03, "below_conduction_band_eV": 0.62, "kind": "shallow acceptor"}]}, "structure": {"cell": {"a": 6.032}, "sites": [["In", "4e", 0.246, 0.246, 0.246], ["As", "3c", 0, 0.5, 0.5], ["P", "1a", 0, 0, 0]], "relaxed_in": "r²SCAN+rVV10", "starting_structure": "an ordered model of a disordered alloy, made by putting other elements into a structure from the Materials Project or the Crystallography Open Database and relaxing it with the learned potential PET-OMat"}, "ground_state": {"method": "r²SCAN+rVV10", "program": "our DFT code", "energy_above_hull_meV_per_atom": 3, "magnetic_order": "none"}, "notes_on_the_results": {"notes": ["VASP then relaxed the perfect cell and three of the defect's structures in HSE06, on the same lattice but without dispersion forces. The perfect cell's atoms hardly moved. The valence-band top is the perfect cell's highest level, moved by r²SCAN's step from its k-point to the true top, and the gap of 0.7 eV is HSE06's by our DFT code.", "With r²SCAN+rVV10, VASP also relaxed the states that are stable or nearly so in a larger supercell, of 96 atoms whose images lie 14.8 Å apart, and corrected them likewise. That changed their energies by −0.02 eV at −1. HSE06 wasn't run in that cell, and its energies at those charges are given the same changes.", "As the Fermi level rises through the gap, the defect's charge goes from 0 to −1. (0/−1) is shallow: no deeper state of its hole was found, and a hydrogen-like model with a calculated band mass of 0.4 free-electron masses binds it by roughly 0.028 eV. No positive state was found to be stable in the gap.", "Counting from the valence-band top, the study from r²SCAN+rVV10's energies, in the same gap, has (0/−1) shallow, about 0.028 eV from the valence-band top by a hydrogen-like model.", "At a charge of −1, it has 1 P at 2.52 Å and 3 As at 2.59 Å, where In had 1 P at 2.57 Å and 3 As at 2.63 Å.", "In HSE06 some of the charge is in a band at a charge of 0, so that state is left out.", "The defect's own relaxation in HSE06 gained 0.04 eV at +1 and 0.01 eV at −1.", "These further numbers aren't settled. A state at a charge of 0 isn't counted, since some of the charge is in a band. If it is counted, then by HSE06's own states, at +1, 0 and −1, (0/−1) lies 0.32 eV inside the valence band. The energy of so spread a hole depends on the cell. At its one k-point, the perfect crystal's highest filled level lies 0.58 eV below the valence-band top, and the hole gains up to 0.10 eV by exchange with itself.", "Another form of this crystal is 1 meV per atom lower, so this one may be unstable to a distortion that this supercell can't hold.", "The remaining notes are on the crystal's structure and ground state.", "In r²SCAN+rVV10, a gap as narrow as this crystal's is often half the real one, or less."]}, "run_times": {"this_property": ["Our DFT code, r²SCAN single point, 2 runs (8 atoms): 6 s (54 k-points) and 9 s (256 k-points) on 4 vCPUs (AMD EPYC).", "Our DFT code, r²SCAN single point with band energies, 4 runs (8 atoms, 5×5×5 k-mesh): from 6 s (bands at 2 k-points) to 11 s (bands at 4 k-points) on 4 vCPUs (AMD EPYC), summing to 37 s.", "Our DFT code, HSE06 single point with band energies (8 atoms, 5×5×5 k-mesh, bands at 2 k-points): 53 s on 16 vCPUs (AMD EPYC).", "Our DFT code, r²SCAN DFPT permittivity and Born charges with their ground state (8 atoms, 54 k-points): 2.2 min on 4 vCPUs (AMD EPYC).", "Our DFT code, r²SCAN DFPT Γ-point phonons with their ground state (8 atoms, 54 k-points): 11 min on 4 vCPUs (AMD EPYC).", "pydefect, finite-size charge corrections, 14 runs: 2 to 3 s each on 4 vCPUs, summing to 32 s.", "Its runs, timed or not, include those on the perfect crystal, and the semilocal search for the defect's structures."]}}